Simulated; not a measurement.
{"formula": "In5IBr4", "space_group": "C2/m", "property": "Bader charges", "method": {"name": "r²SCAN+rVV10, with Bader's analysis of the density", "program": "our DFT code", "known_error": "In our tests on over 100 crystals, our DFT code's and VASP's mean charges of an element differed by 0.01 e in the median, and by about 0.3 e at most, in perchlorates, where our DFT code's match a calculation with all the electrons."}, "notes": ["A Bader charge is not an oxidation state: in a salt it's usually smaller, and in an alloy it also counts how the atoms share the space.", "Our own script averages the atoms' charges, and gives any maximum of the density on a bond between two like atoms of a non-metal or metalloid to those atoms.", "The values leave out spin–orbit coupling."], "caution": "The crystal's structure or ground state is in some doubt; see the notes after the results.", "values": {"mean_charges_e": {"In": 0.67, "I": -0.59, "Br": -0.69}, "mean_basin_volumes_Å3": {"In": 28.9, "I": 47.2, "Br": 35.7}}, "structure": {"cell": {"a": 14.359, "b": 4.424, "c": 11.64, "beta": 115.21}, "sites": [["In", "2a", 0, 0, 0], ["In", "4i", 0.2097, 0, 0.8725], ["In", "4i", 0.3569, 0, 0.5655], ["I", "2c", 0, 0, 0.5], ["Br", "4i", 0.2203, 0, 0.2512], ["Br", "4i", 0.4651, 0, 0.1795]], "relaxed_in": "r²SCAN+rVV10", "starting_structure": "a calculated one from the Alexandria database"}, "ground_state": {"method": "r²SCAN+rVV10", "program": "our DFT code", "energy_above_hull_meV_per_atom": 63, "magnetic_order": "none"}, "notes_on_the_results": {"notes": ["The remaining notes are on the crystal's structure and ground state.", "The crystal's relaxation moved far from the starting structure.", "At its size, the gap in r²SCAN+rVV10 is typically 20 to 40% too narrow, by our tests, and can be under half the real one."]}, "run_times": {"this_property": ["Our DFT code, r²SCAN+rVV10 single point with Bader charges (10 atoms, 120 k-points): 13 s on 16 vCPUs (Intel Xeon)."]}}